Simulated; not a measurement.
{"series": "A radical takes an atom from the surface (the etchant: OH; the atom's end groups: H; the atom's bonds to the solid: 3; the kind of bond: an end group's)", "what_changes": "the surface and its site", "about": "These values are gathered from the members' own records, and the series may have further members that aren't given here. A pair of members is compared in the methods that have both. The methods disagree on it if two put it in opposite orders, each by more than any stated margin, and it's otherwise too close to tell if one is within that margin. Signs are counted likewise. A percentage is null where the mean size is within the margin. Agreement between methods doesn't show that they're right.", "quantities": [{"quantity": "the largest rise on the whole way from the reactants to the products, any desorption included, in eV", "methods_and_checks": ["Plane-wave PAW DFT on slabs in the DFT code, with no zero-point terms. A learned potential proposed the structures, r²SCAN+rVV10 converged them, and any other method is a single point on those. For five abstractions of H from silanes and germane by H or Br atoms in the gas, whose measured activation energies are 0.03 to 0.22 eV, r²SCAN+rVV10 and HSE06-D3(BJ) gave no barrier, and CCSD(T) on r²SCAN+rVV10's paths was 67% too low, so all missed our mark. RPBE has no dispersion term, so can put a state that dispersion binds, as it does a large adsorbed molecule, far too high. The methods' agreement is therefore also counted without it. A value “on a cluster” is a hybrid's on the slab, corrected to the named method on a cluster that is cut from it, and so isn't independent of that hybrid's."], "members": [{"member": "4H-SiC(000-1), with one H on each top C atom; site 1; (*Si)₃CH; bond to H", "note": "No saddle was found. Its own record lists a doubt.", "r²SCAN+rVV10": 0.32, "CCSD(T) on a cluster": 0.27, "HSE06-D3(BJ)": 0.31, "rev-vdW-DF2": 0.32, "RPBE": 0.08, "ωB97M-V on a cluster": 0.28}, {"member": "diamond(100)-(2×1), with one H on each dimer atom; site 1; (*C)₂(*CH)CH; bond to H", "note": "A path with no barrier was found. The rise from the adsorbed complex is unknown."}, {"member": "diamond(111), with one H on each top C atom; site 1; (*C)₃CH; bond to H", "note": "No saddle was found. Its own record lists a doubt.", "r²SCAN+rVV10": 0.34, "CCSD(T) on a cluster": 0.29, "HSE06-D3(BJ)": 0.3, "rev-vdW-DF2": 0.32, "RPBE": 0.06, "ωB97M-V": 0.3}], "agreement": {"margin": 0.03, "all methods but CCSD(T) on a cluster and RPBE and ωB97M-V on a cluster": {"on_each_member's_sign": {"agree": 2, "disagree": 0}, "on_each_pair's_order": {"agree": 0, "disagree": 0, "too_close_to_tell": 1}}, "all methods": {"on_each_member's_sign": {"agree": 2, "disagree": 0}, "on_each_pair's_order": {"agree": 0, "disagree": 0, "too_close_to_tell": 1}}, "HSE06-D3(BJ) against r²SCAN+rVV10": {"on_each_member's_sign": {"agree": 2, "disagree": 0}, "on_each_pair's_order": {"agree": 0, "disagree": 0, "too_close_to_tell": 1}, "mean_difference": -0.025, "mean_absolute_difference_as_percent_of_the_mean_size": 7.6, "mean_absolute_difference_in_changes_between_members_as_percent_of_their_mean_size": null}, "rev-vdW-DF2 against r²SCAN+rVV10": {"on_each_member's_sign": {"agree": 2, "disagree": 0}, "on_each_pair's_order": {"agree": 0, "disagree": 0, "too_close_to_tell": 1}, "mean_difference": -0.01, "mean_absolute_difference_as_percent_of_the_mean_size": 3.0, "mean_absolute_difference_in_changes_between_members_as_percent_of_their_mean_size": null}, "CCSD(T) on a cluster against r²SCAN+rVV10": {"on_each_member's_sign": {"agree": 2, "disagree": 0}, "on_each_pair's_order": {"agree": 0, "disagree": 0, "too_close_to_tell": 1}, "mean_difference": -0.05, "mean_absolute_difference_as_percent_of_the_mean_size": 15.2, "mean_absolute_difference_in_changes_between_members_as_percent_of_their_mean_size": null}, "RPBE against r²SCAN+rVV10": {"on_each_member's_sign": {"agree": 2, "disagree": 0}, "on_each_pair's_order": {"agree": 0, "disagree": 0, "too_close_to_tell": 1}, "mean_difference": -0.26, "mean_absolute_difference_as_percent_of_the_mean_size": 78.8, "mean_absolute_difference_in_changes_between_members_as_percent_of_their_mean_size": null}}}, {"quantity": "the adsorption energy, in eV", "methods_and_checks": ["Plane-wave PAW DFT on slabs in the DFT code, with no zero-point terms. A learned potential proposed the structures, r²SCAN+rVV10 converged them, and any other method is a single point on those. For five abstractions of H from silanes and germane by H or Br atoms in the gas, whose measured activation energies are 0.03 to 0.22 eV, r²SCAN+rVV10 and HSE06-D3(BJ) gave no barrier, and CCSD(T) on r²SCAN+rVV10's paths was 67% too low, so all missed our mark. RPBE has no dispersion term, so can put a state that dispersion binds, as it does a large adsorbed molecule, far too high. The methods' agreement is therefore also counted without it. A value “on a cluster” is a hybrid's on the slab, corrected to the named method on a cluster that is cut from it, and so isn't independent of that hybrid's."], "members": [{"member": "4H-SiC(000-1), with one H on each top C atom; site 1; (*Si)₃CH; bond to H", "note": "Its own record lists a doubt. It rests on a state in which the gas has taken part of an electron from the slab with no covalent bond, which semilocal DFT probably puts too low.", "r²SCAN+rVV10": -0.39, "CCSD(T) on a cluster": -0.08, "HSE06-D3(BJ)": -0.08, "rev-vdW-DF2": -0.76, "RPBE": -0.48, "ωB97M-V on a cluster": -0.08}, {"member": "diamond(100)-(2×1), with one H on each dimer atom; site 1; (*C)₂(*CH)CH; bond to H", "note": "Its own record lists a doubt.", "r²SCAN+rVV10": -0.33, "CCSD(T) on a cluster": -0.12, "HSE06-D3(BJ)": -0.15, "rev-vdW-DF2": -0.56, "RPBE": -0.31, "ωB97M-V on a cluster": -0.13}], "agreement": {"margin": 0.03, "all methods but CCSD(T) on a cluster and RPBE and ωB97M-V on a cluster": {"on_each_member's_sign": {"agree": 2, "disagree": 0}, "on_each_pair's_order": {"agree": 0, "disagree": 1}}, "all methods": {"on_each_member's_sign": {"agree": 2, "disagree": 0}, "on_each_pair's_order": {"agree": 0, "disagree": 1}}, "HSE06-D3(BJ) against r²SCAN+rVV10": {"on_each_member's_sign": {"agree": 2, "disagree": 0}, "on_each_pair's_order": {"agree": 0, "disagree": 1}, "mean_difference": 0.245, "mean_absolute_difference_as_percent_of_the_mean_size": 68.1, "mean_absolute_difference_in_changes_between_members_as_percent_of_their_mean_size": 216.7}, "rev-vdW-DF2 against r²SCAN+rVV10": {"on_each_member's_sign": {"agree": 2, "disagree": 0}, "on_each_pair's_order": {"agree": 1, "disagree": 0}, "mean_difference": -0.3, "mean_absolute_difference_as_percent_of_the_mean_size": 83.3, "mean_absolute_difference_in_changes_between_members_as_percent_of_their_mean_size": 233.3}, "CCSD(T) on a cluster against r²SCAN+rVV10": {"on_each_member's_sign": {"agree": 2, "disagree": 0}, "on_each_pair's_order": {"agree": 0, "disagree": 1}, "mean_difference": 0.26, "mean_absolute_difference_as_percent_of_the_mean_size": 72.2, "mean_absolute_difference_in_changes_between_members_as_percent_of_their_mean_size": 166.7}, "RPBE against r²SCAN+rVV10": {"on_each_member's_sign": {"agree": 2, "disagree": 0}, "on_each_pair's_order": {"agree": 1, "disagree": 0}, "mean_difference": -0.035, "mean_absolute_difference_as_percent_of_the_mean_size": 15.3, "mean_absolute_difference_in_changes_between_members_as_percent_of_their_mean_size": 183.3}, "ωB97M-V on a cluster against r²SCAN+rVV10": {"on_each_member's_sign": {"agree": 2, "disagree": 0}, "on_each_pair's_order": {"agree": 0, "disagree": 1}, "mean_difference": 0.255, "mean_absolute_difference_as_percent_of_the_mean_size": 70.8, "mean_absolute_difference_in_changes_between_members_as_percent_of_their_mean_size": 183.3}}}, {"quantity": "the reaction energy, in eV", "methods_and_checks": ["Plane-wave PAW DFT on slabs in the DFT code, with no zero-point terms. A learned potential proposed the structures, r²SCAN+rVV10 converged them, and any other method is a single point on those. For five abstractions of H from silanes and germane by H or Br atoms in the gas, whose measured activation energies are 0.03 to 0.22 eV, r²SCAN+rVV10 and HSE06-D3(BJ) gave no barrier, and CCSD(T) on r²SCAN+rVV10's paths was 67% too low, so all missed our mark. RPBE has no dispersion term, so can put a state that dispersion binds, as it does a large adsorbed molecule, far too high. The methods' agreement is therefore also counted without it. A value “on a cluster” is a hybrid's on the slab, corrected to the named method on a cluster that is cut from it, and so isn't independent of that hybrid's."], "members": [{"member": "4H-SiC(000-1), with one H on each top C atom; site 1; (*Si)₃CH; bond to H", "note": "Its own record lists a doubt.", "r²SCAN+rVV10": -0.88, "CCSD(T) on a cluster": -0.81, "HSE06-D3(BJ)": -0.82, "rev-vdW-DF2": -1.01, "RPBE": -0.97, "ωB97M-V on a cluster": -0.78}, {"member": "diamond(100)-(2×1), with one H on each dimer atom; site 1; (*C)₂(*CH)CH; bond to H", "note": "Its own record lists a doubt.", "r²SCAN+rVV10": -0.69, "CCSD(T) on a cluster": -0.58, "HSE06-D3(BJ)": -0.63, "rev-vdW-DF2": -0.78, "RPBE": -0.78, "ωB97M-V on a cluster": -0.55}, {"member": "diamond(111), with one H on each top C atom; site 1; (*C)₃CH; bond to H", "note": "Its own record lists a doubt.", "r²SCAN+rVV10": -0.88, "CCSD(T) on a cluster": -0.72, "HSE06-D3(BJ)": -0.81, "rev-vdW-DF2": -0.97, "RPBE": -1.0, "ωB97M-V": -0.71}], "agreement": {"margin": 0.03, "all methods but CCSD(T) on a cluster and RPBE and ωB97M-V on a cluster": {"on_each_member's_sign": {"agree": 3, "disagree": 0}, "on_each_pair's_order": {"agree": 2, "disagree": 0, "too_close_to_tell": 1}}, "all methods": {"on_each_member's_sign": {"agree": 3, "disagree": 0}, "on_each_pair's_order": {"agree": 2, "disagree": 0, "too_close_to_tell": 1}}, "HSE06-D3(BJ) against r²SCAN+rVV10": {"on_each_member's_sign": {"agree": 3, "disagree": 0}, "on_each_pair's_order": {"agree": 2, "disagree": 0, "too_close_to_tell": 1}, "mean_difference": 0.0633, "mean_absolute_difference_as_percent_of_the_mean_size": 7.8, "mean_absolute_difference_in_changes_between_members_as_percent_of_their_mean_size": 5.3}, "rev-vdW-DF2 against r²SCAN+rVV10": {"on_each_member's_sign": {"agree": 3, "disagree": 0}, "on_each_pair's_order": {"agree": 2, "disagree": 0, "too_close_to_tell": 1}, "mean_difference": -0.103, "mean_absolute_difference_as_percent_of_the_mean_size": 12.7, "mean_absolute_difference_in_changes_between_members_as_percent_of_their_mean_size": 21.1}, "CCSD(T) on a cluster against r²SCAN+rVV10": {"on_each_member's_sign": {"agree": 3, "disagree": 0}, "on_each_pair's_order": {"agree": 2, "disagree": 0, "too_close_to_tell": 1}, "mean_difference": 0.113, "mean_absolute_difference_as_percent_of_the_mean_size": 13.9, "mean_absolute_difference_in_changes_between_members_as_percent_of_their_mean_size": 47.4}, "RPBE against r²SCAN+rVV10": {"on_each_member's_sign": {"agree": 3, "disagree": 0}, "on_each_pair's_order": {"agree": 2, "disagree": 0, "too_close_to_tell": 1}, "mean_difference": -0.1, "mean_absolute_difference_as_percent_of_the_mean_size": 12.2, "mean_absolute_difference_in_changes_between_members_as_percent_of_their_mean_size": 15.8}, "ωB97M-V on a cluster against r²SCAN+rVV10": {"on_each_member's_sign": {"agree": 2, "disagree": 0}, "on_each_pair's_order": {"agree": 1, "disagree": 0}, "mean_difference": 0.12, "mean_absolute_difference_as_percent_of_the_mean_size": 15.3, "mean_absolute_difference_in_changes_between_members_as_percent_of_their_mean_size": 21.1}}}]}